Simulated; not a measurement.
{"formula": "Ti2Pd9Sn", "space_group": "P4/mmm", "property": "plasma frequency and Fermi velocity", "method": {"name": "r²SCAN", "program": "The DFT code and BoltzTraP2 26.3.1", "known_error": "In our tests on 28 metals, its plasma frequencies missed the measured ones by 13% in the median and were mostly too high, most of all in the magnets Fe and FeSn, at 1.7 and 2.6 times the measured."}, "notes": ["BoltzTraP2 interpolated the bands from 1800 irreducible k-points. The sums over the Fermi surface are at 300 K, without spin–orbit coupling. The plasma frequency is Drude's, unscreened. All electrons are taken to have one mean free path λ, which isn't calculated. Correlations that make electrons heavier are left out."], "structure": {"cell": {"a": 3.928, "c": 11.798}, "sites": [["Ti", "2g", 0, 0, 0.3357], ["Pd", "1c", 0.5, 0.5, 0], ["Pd", "2e", 0, 0.5, 0.5], ["Pd", "2h", 0.5, 0.5, 0.3372], ["Pd", "4i", 0, 0.5, 0.1761], ["Sn", "1a", 0, 0, 0]], "relaxed_in": "r²SCAN", "starting_structure": "a calculated one from the Alexandria database"}, "values": {"plasma_frequency_eV": 2.09, "rms_fermi_velocity_1e5_m_per_s": 4.49, "resistivity_times_mean_free_path_1e-16_ohm_m2": 52.6, "lowest_plasma_frequency_eV": 1.56, "highest_plasma_frequency_eV": 2.31, "resistivity_times_mean_free_path_along_best_axis_1e-16_ohm_m2": 43.3, "resistivity_times_mean_free_path_along_worst_axis_1e-16_ohm_m2": 92.7}, "ground_state": {"method": "r²SCAN", "program": "dft", "energy_above_hull_meV_per_atom": 0, "magnetic_order": "none"}, "notes_on_the_results": {"notes": ["The plasma frequency is 2.31 eV in the ab plane and 1.56 along c, with a root mean square of 2.09. On their own k-mesh, these sums have 0.13 states per eV and atom at the Fermi level.", "The resistivity times λ is 43.3 × 10⁻¹⁶ Ω m² in the ab plane and 92.7 along c, with a harmonic mean of 52.6."]}, "run_times": {"this_property": ["r²SCAN single point with band energies (12 atoms, 256 k-points, bands at 56 k-points): 21 s on 4 vCPUs (AMD EPYC).", "r²SCAN single point with band energies, 10 runs (12 atoms, 256 k-points): from 13 s (bands at 126 k-points) to 28 s (bands at 728 k-points) on 16 vCPUs (AMD EPYC), summing to 3.6 min.", "BoltzTraP2, band interpolation and Boltzmann transport, 5 runs (12 atoms, 8 bands): from 3 s (56 irreducible k-points) to 24 s (1,800 irreducible k-points) on 4 vCPUs (AMD EPYC), summing to 42 s.", "Together these used 62 vCPU-minutes."]}}